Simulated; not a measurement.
{"formula": "CaCu3Mn4O12", "space_group": "Im-3", "property": "band gap", "method": {"name": "HSE06, without phonons or spin–orbit coupling", "program": "dft", "known_error": "In our tests on 44 magnetic insulators of 3d metals, HSE06 missed the measured gap, mostly an edge of absorption, by 0.7 eV on average, and was usually too wide."}, "notes": ["The least direct gap is taken within one spin.", "HSE06 can hold up moments and open a false gap in a compound that is really a metal, as many with one d electron or a mixed valence are.", "The remaining notes are on the crystal's structure and ground state.", "r²SCAN binds monovalent Cu in oxides too weakly against divalent Cu and the metal, by about 0.1 eV for each Cu atom in our test against measurement. So it makes Cu₂O unstable against CuO and Cu, though the real one is stable.", "r²SCAN+U can choose the wrong magnetic order, or give one to a crystal that really has none."], "values": {"band_gap_eV": 1.29, "gap_type": "between opposite spins", "valence_top_at": "H", "conduction_bottom_at": "Γ", "least_direct_gap_eV": 2.08, "least_direct_gap_at": "Γ", "sizes_of_the_largest_moments_within_atomic_spheres_μB": {"Mn": 2.61, "Cu": 0.72}}, "structure": {"cell": {"a": 7.2}, "sites": [["Ca", "2a", 0, 0, 0], ["Cu", "6b", 0, 0.5, 0.5], ["Mn", "8c", 0.25, 0.25, 0.25], ["O", "24g", 0, 0.1813, 0.302]], "relaxed_in": "r²SCAN+U (U = 1.7 eV on Mn)", "starting_structure": "a measured one from the Crystallography Open Database"}, "ground_state": {"method": "r²SCAN+U", "program": "dft", "energy_above_hull_meV_per_atom": 1, "band_gap_eV": 0.08, "magnetic_order": "ferrimagnetic"}, "notes_on_the_results": {"notes": ["The valence top is in the minority spin, and the conduction bottom in the other."]}, "run_times": {"this_property": ["HSE06 single point with band energies, 2 runs (20 atoms, 32 k-points, spin-polarised): 45 s (bands at 1 k-point) and 54 s (bands at 2 k-points) on 16 vCPUs (AMD EPYC)."]}}